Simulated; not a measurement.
{"formula": "LaNiCuIn5", "space_group": "Imm2", "property": "orbital make-up of the electronic states", "method": {"name": "r²SCAN, with Löwdin's projections of the states", "program": "our DFT code", "known_error": "In our tests on 61 crystals, our DFT code and VASP agreed within 0.05 eV on a centre and 1 point on a share nine times in ten, but another choice of orbitals often changes a share by 10 to 60% of itself, and typically moves a centre by 0.1 eV, or by 0.3 for an early metal's d and 0.7 for a metal's p."}, "notes": ["Our DFT code projects the states on free atoms' orbitals, made orthogonal by Löwdin's method, and our own script averages over energy, so counts and shares are approximate.", "A shell's centre is the mean energy of the middle 80% of its filled states, over all its element's atoms, and its marks are the means around their 10% and 90% points. Its count includes its share of the bonds, so a formally empty shell has one too.", "Energies are from the Fermi level, and states are counted down to −12 eV, or −17 for La 5d, In 5s and In 5p. A shell may have gaps between its marks, so its centre is a mean and needn't be a level. Weight in a distant band can pull a mark far out, and the centre too.", "Densities of states are of both spins, and are converged to about 5%, except beside narrow peaks and in dips. Those at the Fermi level are averaged over about 0.1 eV, so beside a steep edge they take in its tail.", "The rest of the states lies in shells that aren't named, such as most elements' outer s, or in no orbital, as between the atoms. Most metals' empty p shells aren't projected on, so their neighbours' counts and shares take in part of that weight.", "The d shell of La is wide enough to take in part of the neighbours' states, so its weight in the filled states and at the Fermi level can be too high.", "The f shell of La is empty in the free atom, so its count is mixed in from other states, and its weight in the filled states and at the Fermi level depends much on the projection.", "These states are calculated without spin–orbit coupling, which would split In 5p."], "values": {"filled_shells": {"La 5d": {"electrons_per_atom": 2.1, "centre_eV": -2.2, "lower_mark_eV": -6.0, "upper_mark_eV": -0.4}, "La 4f": {"electrons_per_atom": 0.2, "centre_eV": -1.28, "lower_mark_eV": -3.8, "upper_mark_eV": -0.1}, "Ni 3d": {"electrons_per_atom": 8.9, "centre_eV": -1.82, "lower_mark_eV": -2.7, "upper_mark_eV": -1.0}, "Cu 3d": {"electrons_per_atom": 9.7, "centre_eV": -3.56, "lower_mark_eV": -4.2, "upper_mark_eV": -2.8}, "In 5s": {"electrons_per_atom": 1.1, "centre_eV": -5.94, "lower_mark_eV": -9.3, "upper_mark_eV": -2.1}, "In 5p": {"electrons_per_atom": 2.2, "centre_eV": -3.49, "lower_mark_eV": -7.8, "upper_mark_eV": -0.8}}, "states_at_the_fermi_level_per_eV_per_atom": 0.37, "mean_states_per_eV_per_atom_in_ranges_from_the_fermi_level": {"−1.5 to 0 eV": 0.54, "−0.3 to 0 eV": 0.4, "0 to 0.3 eV": 0.34, "0 to 1.5 eV": 0.65}, "shares_at_the_fermi_level_percent": {"In 5p": 40, "La 5d": 22, "Ni 3d": 15, "In 5s": 11, "La 4f": 5, "Cu 3d": 3, "the rest": 6}, "states_at_the_fermi_level_per_eV_per_atom_of_its_element": {"La 5d": 0.63, "La 4f": 0.13, "Ni 3d": 0.42, "Cu 3d": 0.089, "In 5s": 0.062, "In 5p": 0.23}}, "structure": {"cell": {"a": 4.319, "b": 7.728, "c": 10.467}, "sites": [["La", "2a", 0, 0, 0], ["Ni", "2b", 0, 0.5, 0.2417], ["Cu", "2b", 0, 0.5, 0.7496], ["In", "2b", 0, 0.5, -0.0012], ["In", "4d", 0, 0.1917, 0.657], ["In", "4d", 0, 0.2009, 0.3478]], "relaxed_in": "r²SCAN", "starting_structure": "a calculated one from the Open Quantum Materials Database"}, "ground_state": {"method": "r²SCAN", "program": "our DFT code", "energy_above_hull_meV_per_atom": 48, "magnetic_order": "none"}, "notes_on_the_results": {"notes": ["Within 1.5 eV of the Fermi level the density of states, per eV and atom and averaged over about 0.1 eV, is highest (3.19) at the upper end of that range. Within 1.5 eV of the Fermi level it is lowest (0.31) at +0.45 eV."]}, "run_times": {"this_property": ["Our DFT code, r²SCAN single point with density of states (8 atoms, 10×10×10 k-mesh, 17×17×17 k-mesh for the density of states): 96 s on 16 vCPUs (AMD EPYC)."]}}